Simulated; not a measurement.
{"formula": "Sc2VO5", "space_group": "Pna2_1", "property": "band gap", "method": {"name": "HSE06, without phonons or spin–orbit coupling", "program": "dft", "known_error": "In our tests on seven magnetic oxides of Ti or V, HSE06's gap was 0.9 to 2.2 eV wider than the measured one."}, "notes": ["The least direct gap is taken within one spin.", "HSE06's band edges were sought on its k-mesh, at points where the ground state's bands lie at or near their edges, and where its own levels pointed to a narrower gap. So a place that symmetry doesn't fix is usually taken from those bands, and is only rough.", "HSE06 can hold up moments and open a false gap in a compound that is really a metal, as many with one d electron or a mixed valence are.", "Coordinates of k are in the reciprocal axes of the conventional cell.", "The remaining notes are on the crystal's structure and ground state.", "r²SCAN+U can choose the wrong magnetic order, or give one to a crystal that really has none.", "A U can give moments to a compound with one d electron that really has none, as it does the metal SrVO₃, and VO₂, whose ions really pair.", "With a U, an order of the d orbitals can distort a crystal far more than it really does."], "caution": "The crystal's structure or ground state is in some doubt; see the notes after the results.", "values": {"band_gap_eV": 2.42, "gap_type": "indirect", "valence_top_at": "near k = (0.42, 0.2, 0.35)", "conduction_bottom_at": "zone-boundary point k = (0.5, 0.5, 0)", "least_direct_gap_eV": 2.56, "least_direct_gap_at": "zone-boundary point k = (0.5, 0, 0)", "sizes_of_the_largest_moments_within_atomic_spheres_μB": {"V": 0.73}}, "structure": {"cell": {"a": 7.054, "b": 14.578, "c": 3.425}, "sites": [["Sc", "4a", 0.0763, 0.0923, 0], ["Sc", "4a", 0.1493, 0.7333, 0.002], ["V", "4a", 0.1242, 0.4265, 0.0249], ["O", "4a", 0.0767, 0.4545, 0.5065], ["O", "4a", 0.0828, 0.1839, 0.4992], ["O", "4a", 0.1115, 0.6523, 0.5008], ["O", "4a", 0.1462, 0.0051, 0.5019], ["O", "4a", 0.2116, 0.8309, 0.4975]], "relaxed_in": "r²SCAN+U (U = 1 eV on V)", "starting_structure": "a calculated one from the Alexandria database"}, "ground_state": {"method": "r²SCAN+U", "program": "dft", "energy_above_hull_meV_per_atom": 32, "band_gap_eV": 0.85, "magnetic_order": "ferromagnetic", "kind_of_order_is_decided_in_this_method": false}, "notes_on_the_results": {"notes": ["Both edges belong to the majority spin.", "The remaining notes are on the crystal's structure and ground state.", "The crystal's relaxation began in space group Pnma with 32 atoms in the primitive cell, and didn't keep that symmetry.", "Another structure of this formula, one from the Materials Project in space group C2, lies 29 meV per atom below the crystal.", "The magnetic order is undecided, since the lowest states are too close to rank with confidence."]}, "run_times": {"this_property": ["HSE06 single point with band energies (32 atoms, 24 k-points, bands at 9 k-points, spin-polarised): 4.0 min on 16 vCPUs (AMD EPYC)."]}}